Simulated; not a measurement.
{"formula": "Cs6Au2I2Br", "space_group": "C2/m", "property": "magnetic ground state among collinear orders", "method": {"name": "r²SCAN+rVV10", "program": "dft", "known_error": "On metals with no moment on V to Ni or in an f shell in our tests, it told rightly whether a magnet has a net moment or is an antiferromagnet in 4 of 7, gave moments to 7 of 18 that have no magnetic order, and made weak magnets' moments several times too large. Its competing phases and elements may have used any of our builds. Put on one zero, their energies agreed within 0.13 meV per atom in nine of ten, but about one magnetic run in fifty ended in another state."}, "notes": ["The values with spin–orbit coupling rest on a further run, with no atom moved and the spins started along c. All the others leave it out.", "The polarisation is averaged over about 0.1 eV.", "r²SCAN+rVV10 can give a metal moments that are too large, or that the real one lacks, and can choose the wrong order."], "caution": "Some of these results are doubtful; see the notes after them.", "values": {"magnetic_order": "ferromagnetic", "kind_of_order_is_decided_in_this_method": true, "net_moment_μB_per_formula_unit": 0.99, "magnetisation_T": 0.019, "spin_polarisation_at_fermi_level_percent": 16, "with_spin_orbit": {"net_spin_moment_μB_per_formula_unit": 0.99}, "without_it_on_the_same_k_points": {"net_spin_moment_μB_per_formula_unit": 1.0}, "list_of_orders": [{"order": "parallel spins", "energy_meV_per_magnetic_atom": 0}, {"order": "no moments", "energy_meV_per_magnetic_atom": 61}]}, "structure": {"cell": {"a": 9.137, "b": 15.659, "c": 9.005, "beta": 109.54}, "sites": [["Cs", "4i", 0.2607, 0, 0.7711], ["Cs", "8j", 0.2469, 0.1652, 0.2334], ["Au", "4g", 0, 0.3299, 0], ["I", "4h", 0, 0.1649, 0.5], ["Br", "2a", 0, 0, 0]], "relaxed_in": "r²SCAN+rVV10", "starting_structure": "a calculated one from the Alexandria database"}, "ground_state": {"method": "r²SCAN+rVV10", "program": "dft", "energy_above_hull_meV_per_atom": 82}, "notes_on_the_results": {"notes": ["By their coarse meshes of k-points, the list's energies can be several meV off.", "The moment lies between the atoms.", "This is the lowest state found from seven collinear starts. The list's distances and energies, per Au, are from rougher runs with fewer k-points, on the structure relaxed from parallel spins. With the two compared states relaxed and with the full k-points, the best other state lies 58 meV per Au higher. Most of the moment lies outside the spheres of the atoms that count as magnetic, so these energies aren't couplings between those atoms' spins.", "It isn't a half-metal: the majority spin has a gap of 0.23 eV, but the bands that touch have opposite spins.", "The ground state's bands, in r²SCAN+rVV10, touch or overlap only slightly, and that functional can close a real gap.", "Spin–orbit coupling takes the ground state's density of states at the Fermi level from 0.05 to 0.07 per eV per atom."]}}